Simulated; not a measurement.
{"material": "amorphous Ge₂₇Ag₁₈Te₃₀Se₂₅", "nominal_atomic_percent": {"Ag": 18.0, "Ge": 27.0, "Se": 25.0, "Te": 30.0}, "how_its_cells_were_made": "The learned potential PET-MAD-S 1.6 cooled 6 melts of about 100 atoms (starting temperature 1000 K) at 7.7 to 7.9 K/ps, under 1 GPa and with its pressure corrected to DFT's, to 45% of their starting temperature, and then to 300 K in a few ps. VASP, in r²SCAN+rVV10 without spin, then relaxed each glass's atoms and volume at 0 K. The melts were cooled under a load, which was chosen to bring six trial glasses near their measured densities. So fast a quench leaves more disorder than a real glass has, and the composition may really crystallise or unmix.", "cell": "Number 3 of 6. One cell's values scatter about the glass's.", "atoms_in_the_cell": {"Ag": 18, "Ge": 27, "Se": 25, "Te": 30}, "structure": {"method": "A learned potential's quench, last relaxed in r²SCAN+rVV10 by our DFT code.", "cubic_cell_side_angstrom": 14.036, "positions_angstrom": {"Ag": [[12.6, 13.69, 8.13], [10.85, 4.13, 3.97], [10.98, 12.79, 6.01], [10.37, 7.65, 0.61], [1.65, 2.0, 10.51], [0.52, 13.0, 4.67], [0.05, 11.36, 7.14], [8.88, 4.29, 8.4], [1.99, 3.87, 8.18], [9.3, 5.06, 1.71], [7.67, 3.44, 0.02], [6.96, 13.27, 1.32], [0.26, 4.32, 0.71], [3.85, 6.6, 2.03], [0.64, 1.53, 7.51], [0.31, 11.9, 12.47], [3.07, 12.72, 3.27], [1.48, 1.77, 4.75]], "Ge": [[8.0, 14.0, 4.72], [9.64, 7.74, 8.69], [10.56, 13.96, 0.02], [7.09, 11.08, 5.76], [11.82, 7.75, 3.74], [2.95, 13.47, 7.76], [0.0, 0.4, 0.55], [8.01, 2.55, 11.54], [0.05, 7.74, 7.42], [3.7, 2.2, 0.74], [6.88, 7.18, 3.89], [0.58, 5.52, 11.14], [6.55, 0.03, 8.09], [6.33, 2.82, 4.38], [13.35, 6.11, 9.13], [2.84, 8.41, 12.59], [13.08, 4.42, 5.41], [6.5, 7.0, 7.4], [5.06, 10.21, 0.69], [10.86, 4.63, 11.64], [5.54, 5.0, 12.75], [5.05, 1.33, 11.34], [13.42, 10.13, 1.48], [3.32, 6.14, 5.65], [11.05, 11.01, 9.77], [11.52, 1.88, 2.74], [6.58, 10.56, 9.45]], "Se": [[8.05, 11.99, 7.97], [2.57, 4.42, 10.71], [10.11, 2.89, 10.17], [5.24, 5.05, 6.66], [9.08, 11.97, 4.32], [5.9, 3.64, 10.58], [10.8, 13.32, 10.08], [11.46, 13.48, 2.16], [5.43, 11.49, 2.59], [7.64, 6.34, 9.38], [13.13, 3.98, 12.29], [5.34, 9.0, 7.83], [2.24, 6.56, 7.7], [13.98, 2.15, 2.21], [8.3, 7.21, 5.79], [5.84, 13.3, 5.42], [0.78, 7.24, 12.83], [2.97, 9.02, 0.86], [7.87, 1.39, 2.87], [5.82, 1.55, 13.86], [9.14, 1.1, 6.52], [11.35, 6.68, 10.36], [7.29, 0.33, 10.77], [12.18, 6.66, 6.0], [4.69, 12.66, 9.16]], "Te": [[2.56, 11.65, 5.91], [10.39, 2.54, 0.24], [8.86, 3.59, 5.81], [3.81, 1.43, 3.18], [8.75, 12.21, 13.41], [12.55, 0.01, 12.3], [10.99, 10.33, 0.11], [2.2, 0.86, 13.13], [6.79, 8.28, 0.15], [1.0, 13.55, 9.54], [6.67, 4.88, 2.58], [3.03, 4.7, 0.28], [12.0, 5.71, 1.89], [8.9, 5.88, 12.88], [11.53, 10.38, 7.3], [3.49, 1.85, 6.91], [12.94, 9.86, 11.25], [9.03, 9.53, 10.63], [1.59, 4.88, 4.19], [8.33, 8.78, 2.44], [0.4, 8.59, 3.67], [1.21, 12.13, 1.17], [13.02, 3.76, 8.04], [5.17, 11.7, 12.61], [2.73, 10.82, 11.45], [12.79, 0.88, 5.51], [4.4, 8.14, 4.29], [12.76, 10.86, 3.95], [0.91, 9.61, 9.27], [4.98, 7.42, 11.52]]}}, "density": {"method": "The volume that VASP's r²SCAN+rVV10 gave after the learned potential's quench.", "known_error": "It was about 4% under the measured density in 32 chalcogenide glasses and films.", "g_per_cm3": 5.83}, "thermal_conductivity": {"method": "Calculated by the harmonic theory of Allen and Feldman, in r²SCAN+rVV10 without spin, by our plane-wave PAW DFT code. That relaxed the cell's atoms again at its volume, to 0.003 eV/Å, and found its force constants by perturbation theory, at 420 eV and Γ. They were interpolated to 4×4×4 wavevectors. The long-ranged forces of the Born charges are left out in this cell, where the filled and empty levels at that k-point, which may be a defect's, lie within 0.5 eV, and the levels there are smeared by 0.05 eV. A mode's diffusivity sums its couplings to the others by the heat flux, and we gave that sum's delta function a Gaussian's standard deviation of 0.34 meV, which is four spacings of the lower half of the modes. The modes have Bose–Einstein statistics, and the structure is frozen at every temperature. Anharmonicity, the long free paths of sound waves, any electrons' heat and a film's interfaces are left out.", "known_error": "It usually reads low, and it failed its check on changes. For about 35 chalcogenide glasses and films at room temperature, it gave a median of about 0.75 of the measured value, and 0.6 to 1.15 for eight in ten. Most bulk selenides read about 0.7, as did Ge₂Sb₂Te₅, the best-measured film, while one laboratory's films and two Te-rich glasses mostly read high. It followed the changes among bulk Ge–Ga–Se glasses, but among like tellurides it did worse than assuming none. Other temperatures are unchecked, and many such glasses soften or crystallise below 600 K.", "at_300_k_w_per_m_k": 0.163, "along_x_y_and_z_at_300_k_w_per_m_k": [0.171, 0.153, 0.164], "by_temperature_w_per_m_k": {"100 K": 0.151, "150 K": 0.158, "200 K": 0.161, "250 K": 0.162, "300 K": 0.163, "400 K": 0.164, "500 K": 0.164, "600 K": 0.164}}, "run_times": ["r²SCAN+rVV10 relaxation, perturbation theory and Allen–Feldman sums in our DFT code (100 atoms): 3,222 s on 16 vCPUs (AMD EPYC)."]}